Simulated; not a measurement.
{"formula": "Co3Se2S2", "space_group": "C2/m", "property": "plasma frequency and Fermi velocity", "method": {"name": "r²SCAN", "program": "The DFT code and BoltzTraP2 26.3.1", "known_error": "In our tests on 28 metals, its plasma frequencies missed the measured ones by 13% in the median and were mostly too high, most of all in the magnets Fe and FeSn, at 1.7 and 2.6 times the measured."}, "notes": ["BoltzTraP2 interpolated the bands from 1366 irreducible k-points. The sums over the Fermi surface are at 300 K, without spin–orbit coupling, averaged over magnetic domains. The plasma frequency is Drude's, unscreened. All electrons are taken to have one mean free path λ, which isn't calculated. Correlations that make electrons heavier are left out.", "These are the figures of the magnetic order that is given, and can change much with that order.", "The remaining notes are on the crystal's structure and ground state.", "r²SCAN can give a metal moments that are too large, or that the real one lacks, and can choose the wrong order."], "caution": "Some of these results are doubtful; see the notes after them.", "structure": {"cell": {"a": 11.864, "b": 3.479, "c": 5.986, "beta": 115.72}, "sites": [["Co", "2a", 0, 0, 0], ["Co", "4i", 0.2579, 0, 0.2373], ["Se", "4i", 0.365, 0, 0.689], ["S", "4i", 0.1409, 0, 0.8278]], "relaxed_in": "r²SCAN", "starting_structure": "a calculated one from the Alexandria database"}, "values": {"plasma_frequency_eV": 0.22, "rms_fermi_velocity_1e5_m_per_s": 1.69, "resistivity_times_mean_free_path_1e-16_ohm_m2": null, "lowest_plasma_frequency_eV": 0.18, "highest_plasma_frequency_eV": 0.25, "resistivity_times_mean_free_path_along_best_axis_1e-16_ohm_m2": null, "resistivity_times_mean_free_path_along_worst_axis_1e-16_ohm_m2": null}, "ground_state": {"method": "r²SCAN", "program": "dft", "energy_above_hull_meV_per_atom": 52, "magnetic_order": "antiferromagnetic"}, "notes_on_the_results": {"notes": ["The plasma frequency is 0.25 eV at 3° from a, 0.22 along b and 0.18 at 3° from the normal to the ab plane, with a root mean square of 0.22. On their own k-mesh, these sums have 0.010 states per eV and atom at the Fermi level.", "The resistivity times λ is 1700 × 10⁻¹⁶ Ω m² at 3° from a, 1900 along b and 2700 at 3° from the normal to the ab plane, with a harmonic mean of 2000. A product of over 999 isn't given as a value, since it is only rough, and the k-mesh's noise can make it far too low.", "A plasma frequency under 0.2 eV may be mostly the k-mesh's noise.", "In this method it has few carriers, whose number rests on a slight overlap of the bands, so these figures are only rough.", "The remaining notes are on the crystal's structure and ground state.", "The ground state's bands, in r²SCAN, touch or overlap only slightly, and that functional can close a real gap."]}, "run_times": {"this_property": ["r²SCAN single point with band energies, 7 runs (14 atoms, 480 k-points, spin-polarised): from 40 s (bands at 197 k-points) to 91 s (bands at 455 k-points) on 16 vCPUs (AMD EPYC), summing to 8.3 min.", "BoltzTraP2, band interpolation and Boltzmann transport, 3 runs (14 atoms, 10 bands): from 5 s (197 irreducible k-points) to 13 s (1,366 irreducible k-points) on 4 vCPUs (AMD EPYC), summing to 23 s.", "Together these used 2.2 vCPU-hours."]}}